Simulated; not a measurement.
{"formula": "LiUN2", "space_group": "I4_1/amd", "property": "surface energy and band edges", "of": {"face": "(1 0 1)", "termination": "Li, with N at 0.17 Å beneath it as cut"}, "method": {"name": "r²SCAN on a slab", "program": "dft", "known_error": "Magnets with a gap are untested, and on ten faces of other crystals ionisation energies were on average 0.8 eV too low in r²SCAN and 0.4 eV off in HSE06, and up to 1.7 and 1.1 too low."}, "notes": ["The slab was started in the crystal's magnetic order, and no other was tried at the face.", "Its f electrons can settle in other orbitals than the crystal's, which isn't checked directly. In our tests that moved a metal's surface energy by about 0.1 J/m², and made an oxide's far too high.", "The moments are sizes, for each element's outermost atoms, however deep those lie. Each is within a sphere whose radius is about 0.4 of its atom's shortest bond, so a change in that bond at the face changes the value by that alone.", "The slab's atoms weren't shaken in DFT, so any distortion that orders the orbitals at the face may have been missed. In our tests with a U on six faces whose ions have a choice of orbitals, shaking lowered two surface energies, by 12 and 23%.", "The slab is bare and stoichiometric. A learned potential (PET-OMat) chose its cut and starting positions, from which r²SCAN relaxed it, with its middle held. A reconstruction may have been missed.", "The remaining notes are on the crystal's structure and ground state.", "A partly filled 5f shell has several states in r²SCAN, and a calculation can end in one that is up to 0.1 eV per atom above the lowest, with another gap and another ranking of the magnetic orders. In our tests against measurement, r²SCAN bound U₂N₃ too strongly, by 0.12 to 0.15 eV per atom, though it had UN's formation energy right.", "The ground state's moments on uranium are the spins alone, without the orbital moments that spin–orbit coupling brings. The real moments on uranium, and their order, may be quite different, or they may vanish.", "r²SCAN puts the filled 5f levels of uranium too high and the empty ones too low, so the real gap may be much wider than r²SCAN's.", "With spin–orbit coupling a gap in r²SCAN is usually too narrow, so it needn't be nearer the real one than the gap without.", "r²SCAN can choose the wrong magnetic order, or give one to a crystal that really has none."], "values": {"surface_energy_J_per_m2": 0.98, "ionisation_energy_eV": 2.76, "electron_affinity_eV": 2.19, "gap_at_face_eV": 0.56, "tensile_surface_stress_averaged_over_directions_N_per_m": 1.6, "outer_atoms_move_out_from_slab_middle_A": {"Li": -0.23}, "moment_within_spheres_of_topmost_atoms_μB": {"U": 0.91}, "their_moment_within_spheres_in_the_crystal_μB": {"U": 0.95}}, "structure": {"origin_choice": 2, "cell": {"a": 4.39, "c": 11.083}, "sites": [["Li", "4a", 0, 0.75, 0.125], ["U", "4b", 0, 0.25, 0.375], ["N", "8e", 0, 0.25, 0.167]], "relaxed_in": "r²SCAN", "starting_structure": "a measured one from the Crystallography Open Database", "slab": {"atoms": 40, "thickness_A": 20.4, "surface_cell": {"a": 4.39, "b": 6.35, "gamma": 110.2}}}, "ground_state": {"method": "r²SCAN", "program": "dft", "energy_above_hull_meV_per_atom": 0, "magnetic_order": "antiferromagnetic"}, "notes_on_the_results": {"notes": ["A calculation of the band edges in HSE06 failed, since the slab's spins changed in one of its runs.", "The cut breaks 7.6 Li–N (2.24 Å) and 7.6 U–N (2.24 Å) bonds per nm², besides 3.8 U–U (3.54 Å) contacts, for the two new faces together.", "The values leave out spin–orbit coupling, which takes the crystal's gap from 0.56 to 0.28 eV, and can move both band edges."]}, "run_times": {"this_property": ["The learned potential PET-OMat, first guess at the structure, which DFT may not use (8 atoms): 7 s on 4 vCPUs (Intel Xeon).", "The learned potential PET-OMat, screening and relaxations of candidate slabs, 3 runs (at most 96 atoms): from 37 s (1 face) to 3.1 min (12 faces) on 16 vCPUs (AMD EPYC), summing to 4.5 min.", "r²SCAN relaxation in a fixed cell, 8 runs (spin-polarised, cell with vacuum): from 32 s (24 atoms, 36 k-points, 6 steps) to 2.5 min (48 atoms, 18 k-points, 7 steps) on 16 vCPUs (AMD EPYC), summing to 11 min.", "r²SCAN single point, 11 runs (spin-polarised, cell with vacuum): from 18 s (24 atoms, 16 k-points) to 2.4 min (48 atoms, 28 k-points) on 16 vCPUs (AMD EPYC), summing to 11 min.", "r²SCAN single point, 4 runs (spin-polarised): from 16 s (8 atoms, 7×7×7 k-mesh) to 43 s (8 atoms, 441 k-points) on 4 vCPUs (AMD EPYC), summing to 2.3 min.", "r²SCAN single point with band energies, 4 runs (spin-polarised, cell with vacuum): from 49 s (32 atoms, 49 k-points, bands at 39 k-points) to 3.6 min (48 atoms, 28 k-points, bands at 32 k-points) on 16 vCPUs (AMD EPYC), summing to 9.9 min.", "r²SCAN single point with band energies, 2 runs (8 atoms, bands at 1 k-point, spin-polarised): 10 s (75 k-points) and 15 s (243 k-points) on 4 vCPUs (AMD EPYC).", "HSE06 single point with band energies, 2 runs (8 atoms, 75 k-points, bands at 4 k-points, spin-polarised): 69 to 79 s each on 16 vCPUs (AMD EPYC).", "PBEsol+U single point, 2 runs (8 atoms, 32 k-points, spin-polarised): 7 to 8 s each on 4 vCPUs (AMD EPYC).", "PBEsol+U search for the lowest filling of the orbitals (8 atoms, 32 k-points, spin-polarised, light settings): 16 s on 4 vCPUs (AMD EPYC).", "HSE06 single point, 3 runs (spin-polarised, cell with vacuum): from 20 min (24 atoms, 16 k-points) to 78 min (32 atoms, 8 k-points) on 16 vCPUs (AMD EPYC), summing to 2.4 h.", "HSE06 single point, with its SCF unconverged, 2 runs (32 atoms, 8 k-points, spin-polarised, cell with vacuum): 3.6 to 5.3 min each on 16 vCPUs (AMD EPYC).", "Together these used 52 vCPU-hours.", "These runs were for 4 cuts of its faces together."]}}